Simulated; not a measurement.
{"formula": "YNiSb", "space_group": "F-43m", "property": "point defect", "of": {"defect": "interstitial H"}, "method": {"name": "DD-RSH-CAM supercell at one k-point, with the atoms held where r²SCAN left them after a search in PBEsol, and corrected for its size", "program": "VASP 6.6.1, with our DFT code for the band gap and the permittivities, and pydefect 0.10.1 for the correction", "known_error": "Hydrogen's levels were 0.13 eV from measured ones on average in eight semiconductors."}, "notes": ["Charges from +1 to −1 were calculated, in a supercell of 48 atoms whose images lie 11.0 Å apart. There, at one mean-value k-point, away from Γ, VASP relaxed eleven defect structures with PBEsol, and then, with r²SCAN, the best at each charge that the defect held. A relaxation stops, often at its first step in the second functional, once it is predicted to gain under 4 meV more in the first or 8 meV in the second, and that gain is counted. One that runs out of steps may have up to 50 meV left. The size correction (after Kumagai and Oba) uses a static permittivity of 19.7.", "This method can miss carriers that trap themselves on low-spin Co in its oxides, so it may miss one on Ni here, and a shallow level may in truth be deep.", "Only its likeliest places were calculated, so a lower one may have been missed. Only the nearest neighbours are listed, so longer bonds may be left out.", "A shallow level's depth isn't the hybrid's own, since the model takes its mass and permittivity from the study in r²SCAN."], "caution": "The crystal's structure or ground state is in some doubt; see the notes after the results.", "values": {"host_band_gap_eV": 0.19, "stable_charges": [1, 0], "transition_levels": [{"charges": "+1/0", "above_valence_band_eV": 0.16, "below_conduction_band_eV": 0.03, "kind": "shallow donor"}]}, "structure": {"cell": {"a": 6.33}, "sites": [["Y", "4a", 0, 0, 0], ["Ni", "4c", 0.25, 0.25, 0.25], ["Sb", "4b", 0.5, 0.5, 0.5]], "relaxed_in": "r²SCAN", "starting_structure": "a measured one from the Crystallography Open Database"}, "ground_state": {"method": "r²SCAN", "program": "our DFT code", "energy_above_hull_meV_per_atom": 0, "magnetic_order": "none"}, "notes_on_the_results": {"notes": ["VASP then ran DD-RSH-CAM on two of the defect's structures and on the perfect cell, with the atoms held. Those are the states that were stable in r²SCAN or might become so, and the hybrid hasn't tested any other charge. The valence-band top is the perfect cell's highest level, moved by r²SCAN's step from its k-point to the true top, and the gap of 0.2 eV is DD-RSH-CAM's by our DFT code. These values leave out spin–orbit coupling, which narrows the ground state's gap by 0.04 eV. DD-RSH-CAM's share of exact exchange falls from 100% at short range to 6% at long range, which is the inverse of the crystal's electronic permittivity, and is half way between at 0.4 Å. Where a band edge is made of d levels whose shell isn't full, DD-RSH-CAM's gap can be far too wide: by 1 to 3 eV in the monoxides from MnO to NiO (Liu et al., 2020, J. Phys.: Condens. Matter 32, 015502). In our tests it is 0.7 eV too wide in TiO₂, whose shell is empty, and in LiCoO₂, whose cobalt has no moment, it is 6.5 eV where HSE06 gives 4.2.", "As the Fermi level rises through the gap, the defect's charge goes from +1 to 0. (+1/0) is shallow: no deeper state of its electron was found, and a hydrogen-like model with a calculated band mass of 0.76 free-electron masses binds it by roughly 0.027 eV. No negative state was found to be stable in the gap (though the crossing (+1/−1) lies only 0.08 eV inside the conduction band).", "Counting from the valence-band top, the study from r²SCAN's energies, in HSE06's gap of 0.4 eV, has (+1/−1) at 0.38 eV. That puts (+1/−1) 0.07 eV below HSE06's conduction-band bottom.", "At a charge of +1, it has 1 Ni at 1.53 Å.", "The remaining notes are on the crystal's structure and ground state.", "Without spin–orbit coupling, a narrow gap in r²SCAN of a compound of Sb, Te, Hg or Tl can be too wide as well as too narrow."]}, "run_times": {"this_property": ["Our DFT code, r²SCAN DFPT permittivity and Born charges with their ground state (3 atoms, 7×7×7 k-mesh, further k-points of its own for the field's response): 15 s on 4 vCPUs (AMD EPYC).", "Our DFT code, RPA@r²SCAN dielectric matrix at one q-point with its ground state (3 atoms, 2×2×2 k-mesh, 569 empty bands, 150 eV screening cutoff): 5 s on 4 vCPUs (AMD EPYC).", "Our DFT code, DD-RSH-CAM single point (3 atoms, 6×6×6 k-mesh): 14 s on 16 vCPUs (AMD EPYC).", "Our DFT code, DD-RSH-CAM's screened stand-in single point with band energies (3 atoms, 6×6×6 k-mesh, bands at 1 k-point): 21 s on 16 vCPUs (AMD EPYC).", "Our DFT code, r²SCAN single point (3 atoms, 5×5×5 k-mesh): 6 s on 4 vCPUs (AMD EPYC).", "Our DFT code, HSE06 single point with band energies (3 atoms, 6×6×6 k-mesh, bands at 1 k-point): 15 s on 16 vCPUs (AMD EPYC).", "Our DFT code, r²SCAN single point with band energies (3 atoms, 7×7×7 k-mesh, bands at 4 k-points): 5 s on 4 vCPUs (AMD EPYC).", "Our DFT code, r²SCAN DFPT Γ-point phonons, permittivity and Born charges with their ground state (3 atoms, 7×7×7 k-mesh, further k-points of its own for the field's response): 22 s on 4 vCPUs (AMD EPYC).", "pydefect, finite-size charge corrections, 13 runs: 2 to 3 s each on 4 vCPUs (AMD EPYC), summing to 31 s.", "Its runs, timed or not, include those on the perfect crystal, and the semilocal search for the defect's structures."]}}